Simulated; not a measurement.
{"formula": "HfPtSn", "space_group": "F-43m", "property": "relaxed structure and ground state", "method": {"name": "SCAN", "program": "VASP 6.6.1", "in_general": "The crystal is relaxed with density functional theory in VASP, a plane-wave PAW code, using SCAN, a meta-GGA functional, with spin. DFT starts from a learned potential's guess (PET-MAD or PET-OMat) where that lies near the starting structure, and from the starting structure too where the guess goes far. A few collinear magnetic orders are tried wherever a moment survives, and the relaxation keeps the starting symmetry unless such an order lowers it. All this is at 0 K, for perfectly ordered crystals, without zero-point energy, spin–orbit coupling, a Hubbard U or long-range dispersion forces. VASP gives the energies, forces and stresses, and our own optimiser moves the atoms and the cell, with the stress corrected for the finite cutoff."}, "values": {"volume_Å3_per_atom": 20.8, "density_g_per_cm3": 13.1, "formation_energy_eV_per_atom": -1.236, "band_gap_eV": 1.16, "least_direct_gap_eV": 2.19, "magnetic_order": "none"}, "structure": {"cell": {"a": 6.297}, "sites": [["Hf", "4a", 0, 0, 0], ["Pt", "4c", 0.25, 0.25, 0.25], ["Sn", "4b", 0.5, 0.5, 0.5]], "relaxed_in": "SCAN", "starting_structure": "a calculated one from the Open Quantum Materials Database", "before_relaxation": {"space_group": "F-43m", "cell": {"a": 6.37}, "sites": [["Hf", "4a", 0, 0, 0], ["Pt", "4c", 0.25, 0.25, 0.25], ["Sn", "4b", 0.5, 0.5, 0.5]]}}, "notes_on_the_results": {"notes": ["Relaxed HfPtSn: space group F-43m, 3 atoms in the primitive cell, 20.80 Å³ per atom, 13.10 g/cm³", "Neighbours: Hf has 4 Pt at 2.73 Å and 6 Sn at 3.15 Å. Pt has 4 Hf at 2.73 Å and 4 Sn at 2.73 Å. Sn has 4 Pt at 2.73 Å and 6 Hf at 3.15 Å.", "Formation energy: −1.236 eV per atom, from hcp Hf (space group P6_3/mmc), fcc Pt (space group Fm-3m, ferromagnetic in SCAN, unlike the real metal) and grey Sn (space group Fd-3m).", "Magnetism: no moments survive from a start with parallel spins.", "Band gap (SCAN): 1.16 eV, indirect, from Γ to X. The least direct gap is 2.19 eV, at X."]}, "run_times": {"this_calculation": ["The learned potential PET-MAD, first guess at the structure, which DFT may not use (3 atoms): 14 s on 4 vCPUs (AMD EPYC).", "VASP, SCAN single point, 2 runs (3 atoms): 88 s (7×7×7 k-mesh) and 2.8 min (4×4×4 k-mesh, spin-polarised, light settings) on 4 vCPUs (AMD EPYC).", "The learned potential PET-OMat, finite-difference Hessian to precondition DFT's relaxation (3 atoms): 10 s on 4 vCPUs (AMD EPYC).", "VASP, SCAN relaxation (3 atoms, 4×4×4 k-mesh, 2 steps): 2.1 min on 4 vCPUs (AMD EPYC).", "VASP, SCAN single point with band energies (3 atoms, 5×5×5 k-mesh, bands at 66 k-points): 4.5 min on 4 vCPUs (AMD EPYC).", "Together these used 45 vCPU-minutes."]}}